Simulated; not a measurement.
{"formula": "NiCu6Zn12", "space_group": "R-3", "property": "Bader charges", "method": {"name": "r²SCAN, with Bader's analysis of the density", "program": "our DFT code", "known_error": "In our tests on over 100 crystals, our DFT code's and VASP's mean charges of an element differed by 0.01 e in the median, and by about 0.3 e at most, in perchlorates, where our DFT code's match a calculation with all the electrons."}, "notes": ["Sites are numbered by element in the order of the structure's list, and are given only where an element's atoms differ by 0.05 e or more.", "A Bader charge is not an oxidation state: in a salt it's usually smaller, and in an alloy it also counts how the atoms share the space.", "Our own script averages the atoms' charges, and gives any maximum of the density on a bond between two like atoms of a non-metal or metalloid to those atoms.", "Electrons between the atoms, as in an electride, count as an atom's unless the density has a maximum there."], "values": {"mean_charges_e": {"Ni": -0.3, "Cu": -0.19, "Zn": 0.12}, "charges_of_unlike_sites_e": {"Zn1": 0.15, "Zn2": 0.09}, "mean_basin_volumes_Å3": {"Ni": 11.7, "Cu": 12.7, "Zn": 13.3}}, "structure": {"cell": {"a": 8.89, "c": 10.862}, "sites": [["Ni", "3a", 0, 0, 0], ["Cu", "18f", 0.0247, 0.4346, 0.7029], ["Zn", "18f", 0.0333, 0.1848, 0.8171], ["Zn", "18f", 0.061, 0.8477, 0.4116]], "relaxed_in": "r²SCAN", "starting_structure": "a calculated one from the Alexandria database"}, "ground_state": {"method": "r²SCAN", "program": "our DFT code", "energy_above_hull_meV_per_atom": 33, "magnetic_order": "none"}, "run_times": {"this_property": ["Our DFT code, r²SCAN single point with Bader charges (19 atoms, 432 k-points): 37 s on 16 vCPUs (AMD EPYC)."]}}